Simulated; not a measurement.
{"formula": "Ba4PtO6", "space_group": "R-3c", "property": "lattice thermal conductivity", "of": {"temperature_K": 600}, "method": {"name": "the phonons' Boltzmann equation with three-phonon, four-phonon and isotope scattering, and wave-like tunnelling between branches, on forces from r²SCAN", "program": "The DFT code, phono3py 4.13 and FourPhonon 1.3, with our own scripts for the force constants", "known_error": "In our test of r²SCAN near 300 K on 7 crystals with such strongly damped phonons, it was typically a factor of 1.4 from the measured value, and mostly too low."}, "notes": ["The conductivity is a mean over directions, for the perfect lattice as it is at 0 K, whether or not that survives to this temperature.", "The force constants were fitted to the forces in 64 randomly displaced supercells, with Born charges found by perturbation theory with r²SCAN.", "The strongest bonds set the cubic forces' share, which says little of a loosely held atom.", "The carriers' medians are weighted by the heat that each mode carries, and that of the free path needn't be the product of the other two. These medians follow whichever modes still carry the heat, so more scattering can raise them.", "Branches are counted from the lowest at each wavevector.", "The phonons' mesh has 375 wavevectors, and a listed mode's share of the heat is that of all its equivalent wavevectors together. The modes nearest Γ also stand for the longer waves that the mesh misses, so their shares, and those of the lowest frequencies, depend on the mesh.", "Tunnelling between branches is in the conductivity, and is left out of the shares of the heat and of the medians.", "The grains' walls are taken to scatter every phonon. The values by axis within one grain have the bulk crystal's tunnelling.", "An element's sites are numbered in the order in which the structure lists them.", "Wavevectors q are in the reciprocal axes of the conventional cell.", "The values leave out spin–orbit coupling.", "The remaining notes are on the crystal's structure and ground state.", "In our tests on compounds of Rh, Ir, Pd, Pt or Au with oxygen or a halogen, the gap in r²SCAN was typically 30 to 50% narrower than HSE06's, which may itself be too wide."], "caution": "Some of these results are doubtful; see the notes after them.", "values": {"conductivity_W_per_m_K": 1.6, "conductivity_by_axis_W_per_m_K": {"a": 1.5, "b": 1.5, "c": 1.7}, "isotopically_pure_conductivity_W_per_m_K": 1.6, "conductivity_in_100_nm_grains_W_per_m_K": 1.4, "conductivity_by_axis_within_one_100_nm_grain_W_per_m_K": {"a": 1.3, "b": 1.3, "c": 1.5}, "frequency_below_which_heat_is_carried_in_100_nm_grains_cm-1": {"50%": 57, "90%": 180}, "percent_of_heat_by_the_lowest_three_branches_in_100_nm_grains": 52, "lattice_thermal_diffusivity_mm2_per_s": 0.68, "isochoric_heat_capacity_MJ_per_m3_K": 2.28, "heat_carriers": {"median_free_path_nm": 9.1, "median_speed_km_per_s": 2.0, "median_lifetime_ps": 4.4, "percent_of_heat_capacity_that_carries_half_the_heat": 1.0}, "frequency_below_which_heat_is_carried_cm-1": {"50%": 46, "90%": 168}, "percent_of_heat_by_frequency_cm-1": {"0 to 50": 53, "50 to 100": 25, "100 to 150": 11, "150 to 200": 4, "200 to 250": 0, "250 to 300": 0, "300 to 350": 1, "350 to 400": 1, "over 400": 4}, "percent_of_heat_by_branch": {"1": 17, "2": 24, "3": 18, "4": 3, "5": 5, "6": 1, "7 to 66": 32}, "modes_that_carry_the_most_heat": [{"branch": 3, "at": "q = (1/5, 0, 0)", "equivalent_wavevectors": 6, "frequency_cm-1": 32, "speed_km_per_s": 4.1, "lifetime_ps": 14, "percent_of_heat": 6.9}, {"branch": 2, "at": "q = (1/5, 0, 0)", "equivalent_wavevectors": 6, "frequency_cm-1": 17, "speed_km_per_s": 2.2, "lifetime_ps": 29, "percent_of_heat": 4.2}, {"branch": 3, "at": "q = (0, 0, 1/5)", "equivalent_wavevectors": 2, "frequency_cm-1": 26, "speed_km_per_s": 4.7, "lifetime_ps": 21, "percent_of_heat": 3.2}, {"branch": 2, "at": "q = (0, 1/5, 1/5)", "equivalent_wavevectors": 6, "frequency_cm-1": 23, "speed_km_per_s": 2.4, "lifetime_ps": 21, "percent_of_heat": 2.8}, {"branch": 3, "at": "q = (1/5, 0, 1/5)", "equivalent_wavevectors": 6, "frequency_cm-1": 39, "speed_km_per_s": 3.9, "lifetime_ps": 6.8, "percent_of_heat": 2.5}, {"branch": 2, "at": "q = (1/5, 0, 1/5)", "equivalent_wavevectors": 6, "frequency_cm-1": 23, "speed_km_per_s": 2.4, "lifetime_ps": 18, "percent_of_heat": 2.5}, {"branch": 1, "at": "q = (0, 1/5, 1/5)", "equivalent_wavevectors": 6, "frequency_cm-1": 21, "speed_km_per_s": 2.2, "lifetime_ps": 20, "percent_of_heat": 2.4}, {"branch": 1, "at": "q = (1/5, 0, 0)", "equivalent_wavevectors": 6, "frequency_cm-1": 17, "speed_km_per_s": 2.2, "lifetime_ps": 15, "percent_of_heat": 2.1}], "heat_capacity_weighted_anharmonic_linewidth_percent_of_frequency": 5.0, "cubic_forces_at_classical_thermal_displacements_percent_of_harmonic": 25, "four_phonon_percent_of_heat_carrying_phonons_scattering": 10, "tunnelling_percent_of_conductivity": 26}, "structure": {"cell": {"a": 10.244, "c": 12.706}, "sites": [["Ba", "6a", 0, 0, 0.25], ["Ba", "18e", 0.3689, 0, 0.25], ["Pt", "6b", 0, 0, 0], ["O", "36f", 0.0217, 0.1769, 0.4057]], "relaxed_in": "r²SCAN", "starting_structure": "a measured one from the Crystallography Open Database"}, "ground_state": {"method": "r²SCAN", "program": "dft", "energy_above_hull_meV_per_atom": 0, "magnetic_order": "none"}, "notes_on_the_results": {"notes": ["The conductivity would be 9% higher without four-phonon scattering, and unchanged in the relaxation-time approximation.", "Our own correction for the longest sound waves, which phono3py's mesh samples poorly, gives 10% of the conductivity.", "Tunnelling isn't calculated again for the mean values without four-phonon scattering, with one isotope of each element and in grains, but is held at 0.40 W/(m K).", "By the fitted force constants, the lowest optical mode at Γ is 54 cm⁻¹, with 92% of its kinetic energy on Ba (67% on Ba1 and 25% on Ba2); and the lowest mode of the waves that double the cell, at q = (1/2, 0, 1/2), is 42 cm⁻¹, with 84% of its kinetic energy on Ba (55% on Ba2 and 29% on Ba1).", "At 600 K its phonons are strongly damped. Heat then also shifts their frequencies, which is left out, and can change the value by a third or more.", "A separate calculation of its harmonic spectrum, by frozen waves, found no imaginary mode at its own wavevectors."]}, "run_times": {"this_property": ["Drawing of randomly displaced supercells: 2 s on 4 vCPUs (AMD EPYC).", "r²SCAN single point, 68 runs: from 8 s (66 atoms, 4 k-points) to 31 s (110 atoms, 4 k-points) on 16 vCPUs (AMD EPYC), summing to 19 min.", "r²SCAN DFPT permittivity and Born charges with their ground state (22 atoms, 54 k-points, further k-points of its own for the field's response): 4 s on one H100 GPU.", "phono3py and FourPhonon, phonon Boltzmann transport with three-phonon scattering and randomly sampled four-phonon processes, after a fit of force constants to given forces (22 atoms, 375 three-phonon q-points): 5.3 min on 16 vCPUs (AMD EPYC).", "Together these used 6.4 vCPU-hours and 4 s of an H100."]}}